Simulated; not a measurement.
{"material": "amorphous SiO₂/largely crystalline HfO₂ with an oxide layer of 75% Nb and 25% Th", "family": "dipole layers between amorphous silica and largely crystalline hafnia", "design": {"dopant": "Nb", "codopant": "Th", "share": 25}, "added_cations_1e14_per_cm2": {"Nb": 5.44, "Th": 1.81}, "method": "Learned potentials made this structure. NEP89 quenched the two films, and PET-MAD relaxed them, and then, with every mass set to 25 u, melted the middle of the stack at 5000 K, held it at 3200 K for 4.5 ps, cooled it to 1400 K in 9 ps and then to 100 K, and relaxed it. r²SCAN at 500 eV (PAW, Γ point, dipole correction) then relaxed it for up to 12 steps, towards 0.12 eV/Å. Atoms tagged 0 stayed where the potentials put them, and those tagged 2 moved as one body. The undoped stacks' and crystalline oxides' values were calculated beforehand in the DFT code, with the same PAW files. A threshold shift is the vacuum step of a blank, which is the same stack with a layer of HfO₂, less this stack's.", "check_against_measurements": "This method missed its check: for six elements, differences between mean shifts were 0.32 V off, where 0.25 was allowed and predicting no change gives 0.44. That supports a large change's direction, and not its size. The other quantities are unchecked. No measured shift was compared for Nb. No measured shift was compared for Th.", "limits": "There is no silicon channel, gate metal or fixed charge, and the layer was put at the interface by hand. The potentials have no explicit long-range electrostatics. PET-MAD's energies favour large dipoles more than r²SCAN's do, so it probably exaggerates differences between layers. The slab's free faces can set its gap. The melt's height is fixed by an assumed volume for each oxide, which the added thickness mostly repeats.", "note": "This is one small glass. Its step scatters from glass to glass by 0.6 to 1.2 V, depending on the layer, so only the mean of many is a prediction. A state's shares are as the DFT code divides it among the atoms, and another division would give other shares.", "zero_of_the_shifts": "The blank only adds HfO₂ to HfO₂, which should shift nothing, yet its vacuum step lies 0.26 ± 0.05 V from that of the stack with no layer, for an unknown cause. So the zero of these shifts is unsure by about that much, and those from the blank were mostly more negative than the measured ones. This layer's mean shift is negative from the blank and positive from the stack with no layer, so the calculation doesn't show which way it moves a threshold.", "threshold_shift_of_all_cells_V": {"mean": -0.131, "standard_error": 0.058, "cells": 126, "mean_from_the_stack_with_no_layer": 0.15}, "r2SCAN": {"vacuum_step_hafnia_less_silica_eV": -0.848, "slab_gap_eV": 3.08, "highest_filled_state_shares": {"O": 0.95, "Si": 0.0, "Hf": 0.05, "Th": 0.0, "Nb": 0.0}, "lowest_empty_state_shares": {"O": 0.32, "Si": 0.01, "Hf": 0.04, "Th": 0.01, "Nb": 0.62}, "threshold_shift_V": -0.541, "largest_force_left_eV_per_angstrom": 0.072, "dopants": {"Nb": {"effective_coordination_number": 4.98, "oxygen_bond_angstrom": 1.942, "share_of_its_oxygens_on_Si": 0.23, "share_of_its_oxygens_on_Hf": 0.74}, "Th": {"effective_coordination_number": 6.22, "oxygen_bond_angstrom": 2.35, "share_of_its_oxygens_on_Si": 0.25, "share_of_its_oxygens_on_Hf": 0.75}}, "Si_O_Si_bridges": 43, "oxygens_on_one_Si": 10, "O_O_bonds": 0}, "structure_from_the_learned_potentials": {"cell_angstrom": [10.5, 10.5, 30.0], "elements": "O O O Si O O Si Si O O O O O O Si O O Si Si O O O Si O O Si Si Si Si O O O Si Si O O O O O O O O O Si O Si O O O O O O Si Si Si O Si O Si O Si O O Si O Si Si O O O O O O O Hf O O O Hf O O O Hf O O O O Hf Hf Hf O Hf Hf Hf O Hf Hf O Hf O Hf Hf O O O Hf Hf O O O O O Hf O O O Hf O O O Hf Hf O Hf O Hf Hf O O O O O O O O O Hf O O O O O O O Th O Nb O O O O O O O O O Nb O O O O O Nb Nb O Nb O O Nb O Th", "tags": "001010111011001110000110000011110101011110001100110011000111111100001100212122211211121222112121112111212212211112122212222121111112221122221212111111111111111111111111111", "positions_angstrom": [[1.993, 1.491, 8.978], [4.124, 2.274, 7.581], [4.609, 7.449, 17.541], [9.264, 4.665, 6.057], [8.753, 9.579, 10.449], [5.684, 2.677, 5.55], [4.58, 9.876, 9.616], [4.257, 3.477, 11.275], [9.594, 1.367, 11.296], [8.797, 4.752, 7.611], [4.439, 7.325, 12.638], [0.852, 5.776, 9.889], [2.145, 7.383, 8.041], [10.11, 0.345, 8.733], [7.414, 6.216, 10.188], [1.019, 10.426, 10.994], [3.489, 3.559, 9.85], [0.971, 0.713, 7.971], [4.201, 2.12, 5.975], [4.209, 0.537, 5.613], [8.827, 8.846, 6.066], [5.688, 2.621, 11.23], [10.01, 0.122, 10.367], [0.707, 1.694, 6.688], [6.186, 9.282, 6.046], [2.077, 8.446, 6.808], [9.853, 7.606, 6.376], [4.667, 9.713, 6.434], [4.79, 1.299, 11.727], [3.43, 9.709, 14.603], [7.45, 7.564, 9.287], [6.879, 4.976, 9.26], [0.854, 7.152, 9.006], [9.211, 2.908, 11.346], [7.365, 2.613, 7.68], [7.634, 9.938, 14.865], [4.688, 10.034, 8.022], [4.248, 0.781, 10.297], [0.222, 6.367, 12.563], [0.801, 8.218, 10.178], [6.179, 6.472, 19.524], [10.065, 7.369, 8.003], [2.804, 2.816, 5.402], [7.881, 3.848, 8.598], [6.07, 9.478, 10.118], [7.901, 2.5, 14.152], [1.689, 9.894, 7.413], [1.978, 3.761, 7.679], [10.435, 3.958, 11.55], [6.547, 6.316, 11.555], [3.549, 8.567, 6.133], [7.71, 10.076, 8.07], [0.041, 7.202, 13.938], [10.39, 5.541, 11.194], [2.926, 2.761, 8.548], [8.186, 3.61, 5.384], [1.425, 3.113, 6.294], [3.326, 8.966, 10.136], [7.524, 9.186, 9.446], [8.861, 4.814, 17.321], [5.384, 6.006, 12.63], [8.312, 3.034, 12.701], [5.226, 0.077, 12.638], [1.92, 9.081, 10.955], [9.304, 6.249, 5.64], [7.235, 2.443, 6.058], [7.643, 9.903, 6.459], [7.726, 0.898, 5.768], [8.576, 3.2, 9.897], [3.597, 2.324, 12.293], [0.268, 4.088, 5.723], [0.856, 7.983, 5.825], [8.266, 4.912, 24.564], [9.381, 8.432, 20.957], [1.722, 3.159, 24.188], [6.749, 2.212, 17.364], [8.264, 1.412, 24.56], [0.251, 10.16, 22.803], [9.637, 8.409, 23.089], [1.709, 1.231, 20.769], [6.316, 3.592, 19.607], [0.249, 3.161, 22.801], [8.09, 6.873, 20.478], [4.028, 2.86, 18.687], [8.87, 4.979, 20.824], [2.974, 10.167, 22.605], [4.268, 1.408, 20.881], [1.723, 10.16, 24.19], [1.723, 6.658, 24.184], [6.974, 6.659, 24.192], [2.969, 5.24, 18.104], [2.975, 2.97, 20.524], [4.389, 8.412, 23.086], [0.154, 1.574, 19.34], [3.017, 8.412, 24.556], [8.065, 10.126, 20.461], [5.389, 8.496, 19.282], [2.956, 2.647, 16.256], [6.97, 3.159, 24.189], [9.904, 8.696, 13.709], [8.014, 3.142, 20.555], [0.229, 8.769, 18.555], [0.574, 1.411, 24.616], [6.92, 1.342, 20.64], [3.017, 4.909, 24.554], [9.637, 1.41, 23.089], [5.6, 1.451, 19.135], [5.826, 8.413, 24.616], [5.499, 3.159, 22.798], [9.457, 10.333, 18.985], [0.733, 0.258, 15.299], [5.452, 4.943, 16.926], [5.723, 10.277, 14.536], [2.976, 6.661, 22.6], [5.819, 5.625, 14.168], [5.502, 6.661, 22.802], [4.384, 1.409, 23.089], [0.576, 4.912, 24.614], [2.004, 8.629, 17.269], [8.225, 10.16, 22.605], [6.972, 10.16, 24.188], [9.635, 4.91, 23.089], [8.267, 8.41, 24.562], [4.948, 4.96, 19.008], [0.576, 8.407, 24.615], [2.316, 6.702, 16.825], [8.687, 2.856, 16.879], [1.29, 4.929, 16.213], [1.543, 8.766, 20.137], [9.441, 1.475, 21.011], [8.934, 2.643, 18.873], [8.224, 6.66, 22.606], [0.251, 6.659, 22.794], [5.825, 4.91, 24.613], [6.842, 8.506, 20.747], [1.362, 3.343, 19.337], [4.388, 4.91, 23.084], [5.823, 1.409, 24.615], [2.97, 3.155, 22.601], [3.016, 1.411, 24.564], [4.033, 4.694, 20.805], [8.221, 3.163, 22.604], [4.868, 0.776, 16.062], [5.503, 10.161, 22.796], [2.596, 0.216, 16.54], [7.306, 7.095, 16.5], [3.248, 8.006, 13.918], [3.608, 6.538, 15.26], [6.43, 1.801, 14.14], [4.155, 8.709, 20.848], [8.913, 5.946, 10.711], [1.384, 0.206, 18.487], [7.63, 3.686, 15.252], [9.612, 6.463, 15.051], [8.978, 1.635, 15.062], [1.468, 7.413, 14.716], [1.843, 3.664, 17.365], [5.418, 8.272, 14.847], [0.283, 2.45, 17.214], [8.826, 7.477, 18.673], [3.989, 10.288, 18.84], [2.152, 8.561, 12.455], [9.542, 9.951, 15.093], [9.141, 6.557, 16.92], [0.426, 6.81, 17.717], [2.763, 10.102, 20.396], [9.685, 8.91, 16.599], [4.397, 4.882, 12.001], [5.588, 6.731, 15.93], [6.545, 10.104, 18.851], [5.31, 3.028, 15.785]]}, "structure_after_r2SCAN": {"cell_angstrom": [10.5, 10.5, 30.0], "elements": "O O O Si O O Si Si O O O O O O Si O O Si Si O O O Si O O Si Si Si Si O O O Si Si O O O O O O O O O Si O Si O O O O O O Si Si Si O Si O Si O Si O O Si O Si Si O O O O O O O Hf O O O Hf O O O Hf O O O O Hf Hf Hf O Hf Hf Hf O Hf Hf O Hf O Hf Hf O O O Hf Hf O O O O O Hf O O O Hf O O O Hf Hf O Hf O Hf Hf O O O O O O O O O Hf O O O O O O O Th O Nb O O O O O O O O O Nb O O O O O Nb Nb O Nb O O Nb O Th", "tags": "001010111011001110000110000011110101011110001100110011000111111100001100212122211211121222112121112111212212211112122212222121111112221122221212111111111111111111111111111", "positions_angstrom": [[1.993, 1.491, 8.978], [4.124, 2.274, 7.581], [4.644, 7.913, 17.369], [9.264, 4.665, 6.057], [8.723, 9.624, 10.46], [5.684, 2.677, 5.55], [4.61, 9.95, 9.61], [4.204, 3.625, 11.232], [9.549, 1.419, 11.318], [8.797, 4.752, 7.611], [4.381, 7.507, 12.493], [0.834, 5.802, 9.897], [2.145, 7.383, 8.041], [10.11, 0.345, 8.733], [7.412, 6.222, 10.188], [0.974, 10.513, 10.963], [3.452, 3.647, 9.805], [0.971, 0.713, 7.971], [4.201, 2.12, 5.975], [4.209, 0.537, 5.613], [8.827, 8.846, 6.066], [5.674, 2.847, 11.165], [9.964, 0.179, 10.366], [0.707, 1.694, 6.688], [6.186, 9.282, 6.046], [2.077, 8.446, 6.808], [9.853, 7.606, 6.376], [4.667, 9.713, 6.434], [4.847, 1.474, 11.625], [3.424, 10.041, 14.493], [7.488, 7.565, 9.28], [6.891, 4.964, 9.275], [0.854, 7.152, 9.006], [9.268, 2.99, 11.295], [7.365, 2.613, 7.68], [7.612, 10.263, 14.733], [4.688, 10.034, 8.022], [4.386, 0.922, 10.183], [0.258, 6.535, 12.506], [0.814, 8.276, 10.126], [6.115, 6.996, 19.36], [10.065, 7.369, 8.003], [2.804, 2.816, 5.402], [7.881, 3.848, 8.598], [6.064, 9.458, 10.113], [7.861, 2.798, 13.999], [1.689, 9.894, 7.413], [1.978, 3.761, 7.679], [10.5, 4.017, 11.568], [6.477, 6.354, 11.498], [3.549, 8.567, 6.133], [7.71, 10.076, 8.07], [0.069, 7.529, 13.78], [10.393, 5.603, 11.22], [2.926, 2.761, 8.548], [8.186, 3.61, 5.384], [1.425, 3.113, 6.294], [3.308, 9.129, 10.121], [7.52, 9.188, 9.445], [8.77, 5.258, 17.099], [5.279, 6.166, 12.555], [8.252, 3.245, 12.523], [5.317, 0.268, 12.533], [1.889, 9.192, 10.896], [9.304, 6.249, 5.64], [7.235, 2.443, 6.058], [7.643, 9.903, 6.459], [7.726, 0.898, 5.768], [8.715, 3.225, 9.81], [3.595, 2.414, 12.204], [0.268, 4.088, 5.723], [0.856, 7.983, 5.825], [8.144, 5.47, 24.306], [9.317, 8.984, 20.668], [1.6, 3.718, 23.93], [6.702, 2.694, 17.142], [8.142, 1.971, 24.302], [0.129, 10.719, 22.545], [9.515, 8.968, 22.832], [1.614, 1.791, 20.576], [6.208, 4.104, 19.348], [0.127, 3.72, 22.543], [7.995, 7.404, 20.24], [3.877, 3.369, 18.401], [8.772, 5.517, 20.576], [2.852, 10.726, 22.347], [4.168, 1.952, 20.619], [1.601, 10.719, 23.932], [1.601, 7.217, 23.926], [6.852, 7.218, 23.934], [2.936, 5.739, 17.903], [2.887, 3.513, 20.287], [4.267, 8.97, 22.829], [0.106, 2.084, 19.129], [2.895, 8.971, 24.298], [7.987, 10.682, 20.197], [5.332, 9.05, 19.079], [2.917, 3.108, 15.947], [6.848, 3.718, 23.931], [9.915, 9.001, 13.486], [7.914, 3.683, 20.293], [0.128, 9.224, 18.445], [0.452, 1.97, 24.358], [6.825, 1.882, 20.361], [2.895, 5.468, 24.297], [9.515, 1.969, 22.831], [5.51, 1.959, 18.859], [5.704, 8.972, 24.359], [5.377, 3.718, 22.541], [9.412, 10.862, 18.724], [0.703, 0.629, 15.03], [5.471, 5.37, 16.771], [5.704, 10.617, 14.468], [2.853, 7.22, 22.343], [5.687, 5.819, 14.101], [5.379, 7.22, 22.544], [4.262, 1.968, 22.831], [0.454, 5.471, 24.356], [1.941, 9.089, 17.146], [8.103, 10.719, 22.348], [6.85, 10.719, 23.931], [9.513, 5.469, 22.831], [8.145, 8.969, 24.304], [4.886, 5.513, 18.807], [0.454, 8.966, 24.357], [2.186, 7.166, 16.672], [8.661, 3.289, 16.675], [1.225, 5.363, 16.067], [1.463, 9.273, 19.999], [9.333, 2.008, 20.758], [8.894, 3.173, 18.65], [8.101, 7.219, 22.348], [0.129, 7.218, 22.537], [5.703, 5.469, 24.356], [6.77, 9.066, 20.522], [1.276, 3.877, 19.109], [4.266, 5.468, 22.827], [5.701, 1.968, 24.357], [2.848, 3.714, 22.344], [2.894, 1.97, 24.307], [3.949, 5.229, 20.571], [8.099, 3.722, 22.347], [4.804, 1.203, 15.925], [5.381, 10.72, 22.538], [2.514, 0.674, 16.32], [7.292, 7.572, 16.282], [3.299, 8.309, 13.819], [3.584, 6.91, 15.18], [6.375, 2.132, 14.004], [4.065, 9.264, 20.604], [8.886, 5.943, 10.774], [1.403, 0.693, 18.367], [7.628, 4.052, 15.015], [9.604, 6.847, 14.899], [8.94, 1.958, 14.912], [1.466, 7.758, 14.614], [1.86, 4.096, 17.167], [5.384, 8.573, 14.583], [0.288, 2.863, 17.01], [8.727, 7.995, 18.443], [3.948, 10.802, 18.596], [2.101, 8.723, 12.404], [9.532, 10.296, 14.857], [9.108, 6.998, 16.734], [0.348, 7.251, 17.62], [2.658, 10.652, 20.137], [9.701, 9.313, 16.388], [4.264, 5.018, 11.991], [5.574, 7.118, 15.818], [6.501, 10.632, 18.593], [5.256, 3.483, 15.551]]}, "run_times": ["melt and quench of 2 cells with the learned potential PET-MAD, 64 runs (171 atoms): 2,318 to 5,538 s each on 4 vCPUs (AMD EPYC, Intel Xeon).", "r²SCAN relaxation, 128 runs (171 atoms): 137 to 704 s each on 16 vCPUs (AMD EPYC, Intel Xeon).", "HSE06 single point, 4 runs (171 atoms): 494 to 1,164 s each on 16 vCPUs (AMD EPYC, Intel Xeon)."]}